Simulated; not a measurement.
{"formula": "C8H14I2N2", "space_group": "Cmce", "property": "relaxed structure and formation energy", "method": {"name": "r²SCAN+rVV10", "program": "dft", "known_error": "On molecular and organic crystals with hydrogen in our tests, none with a Hubbard U, it put 14 formation energies 0.1 eV per atom below their measured enthalpies, and made volumes 5% too small, on average. Its competing phases and elements may have used any of our builds. Put on one zero, their energies agreed within 0.13 meV per atom in nine of ten, but about one magnetic run in fifty ended in another state."}, "notes": ["The values with spin–orbit coupling rest on a further run, with no atom moved. All the others leave it out.", "The hull is built from a list of measured and predicted phases of these elements, in the same method. Most of those were relaxed by a learned potential and then loosely by DFT, which in a few left the potential's cell as it was.", "The formation energy leaves out zero-point energy, which matters with so much hydrogen, and in our tests those of compounds rich in N–H bonds lay 0.06 to 0.19 eV per atom below their measured enthalpies.", "The cohesive energy is relative to free atoms, and not to free molecules.", "An organic compound can lie far above the hull and still keep, since its bonds change only over high barriers.", "The groups are judged by their atoms' distances, and leave out bonds to metals.", "A label such as C1 counts that element's sites, in the structure's order.", "The formation energy is relative to graphite, H₂ molecules, N₂ molecules and solid I₂.", "Our list of phases has no other structure of this formula, so none was compared.", "With spin–orbit coupling a gap in r²SCAN+rVV10 is usually too narrow, so it needn't be nearer the real one than the gap without."], "caution": "Some of these results are doubtful; see the notes after them.", "structure": {"cell": {"a": 9.17, "b": 11.596, "c": 11.011}, "sites": [["C", "16g", 0.1298, 0.0496, 0.0361], ["C", "16g", 0.2343, 0.1052, 0.4223], ["H", "8f", 0, 0.1683, 0.1217], ["H", "16g", 0.1661, 0.1268, 0.5009], ["H", "16g", 0.1716, 0.0441, 0.3669], ["H", "16g", 0.244, 0.1829, 0.1304], ["N", "8f", 0, 0.0934, 0.0678], ["I", "8f", 0, 0.1589, 0.7362]], "relaxed_in": "r²SCAN+rVV10", "before_relaxation": {"source": "a measured one from the Crystallography Open Database", "space_group": "Cmce", "cell": {"a": 9.274, "b": 11.635, "c": 11.047}, "sites": [["C", "16g", 0.1286, 0.0488, 0.0362], ["C", "16g", 0.2378, 0.1048, 0.421], ["H", "8f", 0, 0.1547, 0.1131], ["H", "16g", 0.1786, 0.1269, 0.4908], ["H", "16g", 0.1837, 0.0512, 0.3699], ["H", "16g", 0.2376, 0.1736, 0.1259], ["N", "8f", 0, 0.0925, 0.0678], ["I", "8f", 0, 0.1609, 0.7372]]}}, "values": {"formation_energy_eV_per_atom": -0.169, "energy_above_hull_meV_per_atom": 136, "cohesive_energy_eV_per_atom": 4.28, "band_gap_eV": 1.08, "gap_is_direct": true, "least_direct_gap_eV": 1.08, "density_g_per_cm3": 2.22, "volume_Å3_per_atom": 11.26, "magnetic_order": "none", "formation_energy_with_spin_orbit_eV_per_atom": -0.167, "band_gap_with_spin_orbit_eV": 0.97, "least_direct_gap_with_spin_orbit_eV": 0.97, "covalent_groups_of_non_metals_per_formula_unit": {"C8H14N2": 1}, "dimensions_of_bonding": 0, "is_polar": false, "nearest_neighbours_Å": {"H–N": 1.05, "C–H": 1.09, "C–N": 1.34, "H–I": 2.37}, "neighbours": {"C1": "1 N at 1.34 Å and 2 C at 1.40 and 1.48 Å", "C2": "3 H (1 at 1.09 and 2 at 1.10 Å) and 1 C at 1.48 Å", "H1": "1 N at 1.05 Å, facing 1 I at 2.37 Å (N–H···I 178°)", "H2, H3 and H4": "1 C at 1.09 to 1.10 Å", "N": "1 H at 1.05 Å and 2 C at 1.34 Å (C–N–C 125°)", "I": "1 H at 2.37 Å"}, "lowest_mixture_of_other_formulas": [{"formula": "NH4I", "space_group": "P4/nmm", "share_of_atoms": 0.462, "formation_energy_eV_per_atom": -0.499, "structure_is_from": "the Materials Project"}, {"formula": "CH4", "space_group": "I-43m", "share_of_atoms": 0.288, "formation_energy_eV_per_atom": -0.258, "structure_is_from": "the Materials Project"}, {"formula": "C", "share_of_atoms": 0.25}], "energy_above_that_mixture_meV_per_atom": 136}, "measured": ["Measured at 173 K: a = 9.274 Å, b = 11.635 Å and c = 11.047 Å (Lu and Kochi, Crystal Growth & Design, 2009; COD 4508954). The relaxed volume is 1.8% smaller. In the measured cell, the relaxed fractional coordinates put every atom but H within 0.04 Å of its measured place, and every H within 0.19 Å. A measured place of H is often rough, above all where it was found with X-rays, which hardly see H and put it too near the atom that it is bonded to."], "notes_on_the_results": {"notes": ["DFT reaches this structure both by itself and after a learned potential has taken the relaxation's first steps. No distortion of lower symmetry was looked for, except any that an order of spins or orbitals brings, so the crystal may be unstable against one.", "The strongest bonds, judged by their lengths, form separate C₈H₁₄N₂ groups and single I atoms, and the shortest contact between those is H–I at 2.37 Å. Between atoms other than H it is N–I at 3.42 Å.", "No moments survive from a start with parallel spins.", "The band gap is direct, at Γ.", "In our tests on crystals of molecules, so narrow a gap in r²SCAN+rVV10 was typically 25 to 40% narrower than HSE06's, which may itself be too narrow."]}, "run_times": {"relaxation_and_ground_state": ["The learned potential PET-MAD, first guess at the structure, which DFT may not use (52 atoms): 21 s on 4 vCPUs (AMD EPYC).", "r²SCAN+rVV10 single point, 3 runs (52 atoms): from 4 s (16 k-points) to 15 s (18 k-points, spin-polarised) on 16 vCPUs, summing to 33 s.", "r²SCAN+rVV10 relaxation, 4 runs (52 atoms): from 17 s (72 k-points, 2 steps) to 38 s (32 k-points, 11 steps) on 16 vCPUs (Intel Xeon), summing to 1.7 min.", "r²SCAN+rVV10 single point with band energies, 2 runs (52 atoms, 18 k-points): 6 s (bands at 15 k-points) and 17 s (bands at 40 k-points) on 16 vCPUs.", "r²SCAN+rVV10+SOC single point with band energies, 2 runs (52 atoms, 16 k-points): 16 s (bands at 9 k-points) and 21 s (with a search for the band edges over many further k-points) on 16 vCPUs (Intel Xeon).", "Together these used 53 vCPU-minutes."]}}